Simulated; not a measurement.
{"formula": "Ca4GeN4", "space_group": "P-1", "property": "surface energy and band edges", "of": {"face": "(0 1 0)", "termination": "Ca, with Ca at 0.30 Å and N at 1.06 Å beneath it as cut"}, "method": {"name": "r²SCAN on a slab, with HSE06 for the band edges that are marked so", "program": "dft", "known_error": "In our tests on ten faces, ionisation energies were on average 0.4 eV off in HSE06 and 0.8 in r²SCAN, and up to 1.1 and 1.7 too low (MgO), and seven faces' affinities 0.3 and 0.4 eV off on average, and up to 0.9 and 1.2; the surface energy is untested."}, "notes": ["The band edges are the crystal's own, and leave out the face's states in the gap.", "The cut isn't flat, but goes round some atoms.", "The cut breaks 19.7 Ca–N (2.34 to 2.61 Å) bonds per nm², for the two new faces together.", "The slab is bare and stoichiometric. A learned potential (PET-OMat) chose its cut and starting positions, from which r²SCAN relaxed it, with its middle held. A reconstruction may have been missed.", "The remaining notes are on the crystal's structure and ground state.", "The gap in r²SCAN is typically 20 to 30% too narrow, by our tests."], "caution": "Some of these results are doubtful; see the notes after them.", "values": {"surface_energy_J_per_m2": 1.05, "ionisation_energy_eV": 1.69, "electron_affinity_eV": -0.26, "ionisation_energy_hse06_eV": 1.95, "electron_affinity_hse06_eV": -0.63, "gap_at_face_eV": 0.53, "empty_surface_states_below_conduction_bottom_eV": 1.42, "tensile_surface_stress_averaged_over_directions_N_per_m": 0.2, "outer_atoms_move_out_from_slab_middle_A": {"Ca": -0.56}}, "structure": {"cell": {"a": 5.884, "b": 6.026, "c": 8.759, "alpha": 71.83, "beta": 80.01, "gamma": 68.28}, "sites": [["Ca", "2i", 0.2183, 0.4362, 0.3299], ["Ca", "2i", 0.2328, 0.9558, 0.1095], ["Ca", "2i", 0.2676, 0.7813, 0.5197], ["Ca", "2i", 0.2719, 0.5088, 0.9317], ["Ge", "2i", 0.279, 0.1535, 0.7478], ["N", "2i", 0.0233, 0.2923, 0.8944], ["N", "2i", 0.1008, 0.1718, 0.5815], ["N", "2i", 0.4721, 0.3666, 0.6937], ["N", "2i", 0.4867, 0.8296, 0.855]], "relaxed_in": "r²SCAN", "starting_structure": "a calculated one from the Open Quantum Materials Database", "slab": {"atoms": 108, "thickness_A": 16.2, "surface_cell": {"a": 8.76, "b": 11.77, "gamma": 80.0}}}, "ground_state": {"method": "r²SCAN", "program": "dft", "energy_above_hull_meV_per_atom": 16, "magnetic_order": "none"}, "notes_on_the_results": {"notes": ["The ionisation energy lies outside the usual range, so it may be wrong.", "Relaxing moves Ca atoms by up to 1.2 Å, so the values are of a face that has rearranged, and may no longer end as it was cut.", "The lowest of the face's empty states lies only 1.16 eV under the vacuum level, and so may reach well outside the face.", "The surface stress isn't converged with thickness: a thinner slab gives -0.3 N/m.", "The remaining notes are on the crystal's structure and ground state.", "The crystal lies 16 meV per atom above another structure of this formula, one from the Materials Project in space group P2_1/c."]}, "run_times": {"this_property": ["The learned potential PET-OMat, first guess at the structure, which DFT may not use (18 atoms): 13 s on 4 vCPUs (AMD EPYC).", "The learned potential PET-OMat, screening and relaxations of candidate slabs, 4 runs (at most 128 atoms): from 97 s (1 face) to 12 min (19 faces) on 16 vCPUs, summing to 18 min.", "r²SCAN relaxation in a fixed cell, 6 runs (cell with vacuum): from 13 s (36 atoms, 9 k-points, 7 steps) to 4.3 min (144 atoms, 6 k-points, 7 steps) on 16 vCPUs, summing to 9.0 min.", "r²SCAN single point, 10 runs: from 21 s (18 atoms, 135 k-points) to 3.8 min (144 atoms, 9 k-points, cell with vacuum) on 16 vCPUs (Intel Xeon), summing to 12 min.", "r²SCAN single point, 2 runs: 31 s (18 atoms, 48 k-points) and 32 s (36 atoms, 6 k-points, cell with vacuum) on 4 vCPUs (Intel Xeon).", "r²SCAN single point with band energies, 3 runs (cell with vacuum): from 33 s (54 atoms, 16 k-points, bands at 29 k-points) to 5.5 min (144 atoms, 9 k-points, bands at 14 k-points) on 16 vCPUs, summing to 9.4 min.", "r²SCAN single point with band energies, 2 runs (18 atoms, 32 k-points, bands at 1 k-point): 16 to 18 s each on 4 vCPUs (Intel Xeon).", "HSE06 single point, 4 runs: from 21 s (18 atoms, 32 k-points) to 7.4 min (90 atoms, 4 k-points, cell with vacuum) on 16 vCPUs, summing to 13 min.", "Together these used 17 vCPU-hours.", "These runs were for 3 cuts of its faces together."]}}